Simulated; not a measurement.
{"property": "migration barrier of a dopant or an impurity", "host": "C", "host_structure": "diamond-cubic", "guest": "Cu", "defect": "interstitial Cu", "charge": 0, "unpaired_electrons": 1, "choice_of_charge": "A rough first look in r²SCAN tried the charges +2, +1 and 0. This one was taken as the lowest of those over part of the gap. It needn't be the stable one at a given Fermi level.", "definition": "The highest point of the lowest path that was found on which the guest can travel without end in at least one direction, counted from the defect's lowest form (a form is a relaxed local minimum), at a fixed charge and spin. As for diffusion in equilibrium, the path needn't pass through that form, though a guest that starts there has to get out of it first. The guest may take a host atom's site while that atom stays beside it (within 3.3 Å for the lowest form, unless the path has a lower one, and about 4.7 Å on the way, or 0.3 Å more in the larger cell). It leaves out the energy to form the defect, and any trapping at others.", "method": "Plane-wave PAW DFT in our DFT code, on the host's r²SCAN lattice, with the supercell fixed and all atoms free. Forms were relaxed from many starts and joined by climbing-image elastic bands, in r²SCAN at 420 eV, in 128 sites with one mean-value k-point. The search then went on from its low forms and hops in 432 sites with the Γ point. In all it took 67 relaxations and 60 bands in r²SCAN. r²SCAN's barrier is from single points on the deciding structures, at 520 eV with one mean-value k-point. HSE06's adds to each of those the change from r²SCAN to HSE06 in the 128-site cell, where both relaxed the forms and the bands. HSE06 had no search of its own. The number of unpaired electrons was held, and a path on which it changes could be lower. There is no zero-point, thermal, spin–orbit or added dispersion term.", "known_errors": "Against measured barriers of interstitials, r²SCAN missed 13 in covalent semiconductors, mostly silicon, by 0.11 eV on average (at worst 0.75 too low); 5 of H, Li and He in TiO₂, SnO₂ and In₂O₃ by 0.42 eV on average (at worst 1.15 too low); and 10 loosely measured ones, most in nitrides, by 0.43 eV on average (at worst 1.15 too low). HSE06 did about as well. None was of a halogen or in HfO₂, ZrO₂ or Al₂O₃, and a measured barrier can include trapping or be along a harder direction. The search can miss a lower form or path. A second one, with other random starts and twice the effort, moved 3 of 97 barriers by over 0.1 eV. VASP, on the same structures, came within 0.02 eV of 18 r²SCAN barriers of closed-shell defects in hosts with a gap, on average, and 0.11 at worst.", "migration_barrier_eV": {"r2SCAN": 0.24, "HSE06": 0.15}, "r2SCAN_barrier_is_for_travel": "in all three dimensions", "directions": {"about": "These are r²SCAN's as relaxed, and those by extent count from form A. Directions and planes are in the conventional cell, and stand for their equivalents, which together may span more dimensions than one path does. All but the lowest had a lighter search, and so are upper bounds.", "r2SCAN_barriers_by_extent_of_travel_eV": {"in all three dimensions": 0.23}}, "path": {"about": "Structures and energies here are r²SCAN's as relaxed, before the final single points, and energies count from form A. A letter stands for all of a form's copies by symmetry, and a hop may be taken either way. Up to five of the lowest forms are listed, with those on the path. Other atoms than those named may lie well off their sites.", "forms": {"A": {"r2SCAN_energy_eV": 0.0, "is": "Cu between the sites. Nearest to the guest are 6 C at 1.74 to 1.78 Å."}, "B": {"r2SCAN_energy_eV": 0.05, "is": "Cu between the sites. Nearest to the guest are 6 C at 1.69 to 1.85 Å."}}, "hops": [{"hop": 1, "between": ["B", "B"], "largest_moves": "Cu by 1.3 Å", "r2SCAN_energies_along_it_eV": [0.05, 0.17, 0.23, 0.18, 0.05], "is_the_highest": true, "its_moments_or_occupations_change_on_the_way": true}], "a_sequence_of_hops_that_repeats": [1], "at_the_highest_saddle": "Nearest to the guest are 9 C at 1.68 to 1.98 Å.", "r2SCAN_top_of_the_lowest_path_found_that_passes_through_A_as_relaxed_eV": 0.23}, "r2SCAN_as_relaxed_by_sites_in_the_supercell_eV": {"128": 0.13, "432": 0.23, "128, for the larger cell's form and saddle": 0.13}, "structures": {"about": "The cells are the host's r²SCAN ones. The atoms are those within 4.5 Å of the guest, in Å from it, as r²SCAN relaxed them. The saddle needn't lie beside the lowest form.", "space_group": "Fd-3m (227)", "conventional_cell_ang": [[3.56, 0.0, 0.0], [0.0, 3.56, 0.0], [0.0, 0.0, 3.56]], "supercell_ang": [[0.0, 10.68, 10.68], [10.68, 0.0, 10.68], [10.68, 10.68, 0.0]], "lowest_form": ["Cu 0.00 0.00 0.00", "C -0.68 -1.57 0.29", "C -0.68 0.29 -1.57", "C 0.64 1.60 -0.26", "C 0.64 -0.26 1.60", "C 1.55 0.61 0.61", "C -1.59 -0.57 -0.57", "C 1.29 -1.33 -1.33", "C -1.32 1.35 1.35", "C 2.26 -0.40 -0.40", "C -2.29 0.43 0.43", "C 0.38 -2.29 -0.48", "C 0.38 -0.48 -2.29", "C -0.42 0.51 2.31", "C -0.42 2.31 0.51", "C 1.37 -1.31 2.29", "C 1.37 2.29 -1.31", "C -1.40 -2.26 1.34", "C -1.40 1.34 -2.26", "C -2.38 -1.41 -1.41", "C 2.35 1.44 1.44", "C 2.20 -2.20 1.35", "C 2.20 1.35 -2.20", "C 1.30 -3.11 0.45", "C 1.30 0.45 -3.11", "C 3.11 -1.32 0.47", "C 3.11 0.47 -1.32", "C -2.24 -1.32 2.23", "C -2.24 2.23 -1.32", "C -1.34 -0.43 3.13", "C -1.34 3.13 -0.43", "C -3.15 -0.44 1.34", "C -3.15 1.34 -0.44", "C -0.48 -3.16 -1.37", "C -0.48 -1.37 -3.16", "C -1.39 -2.26 -2.26", "C 1.36 2.29 2.29", "C 0.45 1.40 3.19", "C 0.45 3.19 1.40", "C 2.20 -2.21 -2.21", "C -0.47 -3.11 2.23", "C -0.47 2.23 -3.11", "C 0.43 -2.21 3.13", "C 0.43 3.13 -2.21", "C -2.23 2.24 2.24", "C 2.26 -0.42 3.18", "C 2.26 3.18 -0.42", "C -2.29 -3.15 0.45", "C -2.29 0.45 -3.15", "C 3.16 0.48 2.29", "C 3.16 2.29 0.48", "C -3.20 -2.27 -0.46", "C -3.20 -0.46 -2.27", "C 0.42 -4.00 1.35", "C 0.42 1.35 -4.00", "C 4.01 -0.42 1.36", "C 4.01 1.37 -0.42", "C -0.46 -1.32 4.02", "C -0.46 4.02 -1.32", "C -1.37 -4.02 -0.45", "C -1.37 -0.45 -4.02", "C -4.04 -1.34 0.45", "C -4.04 0.45 -1.34", "C 1.34 0.47 4.05", "C 1.34 4.05 0.47"], "highest_saddle": ["Cu 0.00 0.00 0.00", "C -1.16 -1.16 0.37", "C 1.12 1.12 0.68", "C 0.27 0.27 1.71", "C -0.86 0.99 -1.32", "C 0.99 -0.86 -1.32", "C -0.01 -1.87 -0.39", "C -1.87 -0.01 -0.39", "C 0.10 1.95 -0.33", "C 1.95 0.10 -0.33", "C 0.07 0.07 -2.21", "C -0.79 1.00 2.39", "C 1.00 -0.79 2.39", "C -2.62 0.93 0.54", "C 0.93 -2.62 0.54", "C -1.69 1.84 1.43", "C 1.84 -1.69 1.43", "C -0.82 2.76 0.55", "C 2.76 -0.82 0.55", "C -1.80 -1.80 1.46", "C -2.68 -0.85 -1.30", "C -0.85 -2.68 -1.30", "C 1.95 1.95 1.50", "C 0.97 2.77 -1.24", "C 2.77 0.97 -1.24", "C -1.74 -1.74 -2.16", "C -0.84 -0.84 -3.05", "C -1.73 1.86 -2.15", "C 1.86 -1.73 -2.15", "C 0.96 0.96 -3.04", "C 1.85 1.85 -2.13", "C -2.61 -0.83 2.33", "C -0.83 -2.61 2.33", "C -1.70 0.07 3.22", "C 0.07 -1.70 3.22", "C 0.07 1.90 3.27", "C 1.90 0.07 3.27", "C 0.98 2.78 2.36", "C 2.78 0.98 2.36", "C -3.51 0.06 1.44", "C 0.06 -3.51 1.44", "C -2.67 -2.67 0.55", "C 0.08 3.65 1.45", "C 3.65 0.08 1.45", "C -3.54 -1.75 -0.36", "C -1.75 -3.54 -0.36", "C -3.50 1.84 -0.35", "C 1.84 -3.50 -0.35", "C -2.61 2.74 -1.24", "C 2.74 -2.61 -1.24", "C 2.79 2.79 0.56", "C -1.72 3.64 -0.35", "C 3.64 -1.72 -0.35", "C 1.87 3.65 -0.34", "C 3.65 1.87 -0.34", "C -2.62 0.95 -3.03", "C 0.95 -2.62 -3.03", "C -3.53 0.06 -2.16", "C 0.06 -3.53 -2.16", "C -0.82 2.75 -3.03", "C 2.75 -0.82 -3.03", "C 0.07 3.64 -2.13", "C 3.64 0.07 -2.13", "C -0.82 -0.82 4.11", "C -1.72 0.06 -3.92", "C 0.06 -1.72 -3.92", "C 0.07 1.85 -3.92", "C 1.85 0.07 -3.92", "C 0.97 0.97 4.13", "C -2.60 2.73 2.32", "C 2.73 -2.60 2.32"]}, "warnings_in_any_run_including_those_set_aside": {"cutoff_below_recommended": "The cutoff of 420 eV is below the recommended 500 eV.", "lost_moment": "An atom or the cell lost its initial magnetic moment.", "changed_spin": "The magnetic moment of an atom or the cell changed by 0.1 Bohr magnetons between two SCF runs.", "changed_order": "The magnetic order differs from the initial order or from that of an earlier SCF run.", "neb_electronic_states": "The barrier may be based on energies from two different electronic states.", "neb_end_point": "The last end point is at least 0.002 eV higher than another geometry on the same side of the energy maximum, so the barrier from this end point is underestimated."}, "run_times": ["a first look at one charge, with several r²SCAN relaxations side by side, in our DFT code (129 atoms): 138 s on 16 vCPUs (AMD EPYC).", "a stretch of the search, which is many r²SCAN relaxations and elastic bands, in our DFT code, 4 runs (129 to 433 atoms): 1,717 to 6,771 s each on 16 vCPUs (AMD EPYC).", "r²SCAN single point, in our DFT code, 2 runs (129 atoms): 13 s each on 16 vCPUs (AMD EPYC).", "r²SCAN single point, at the higher cutoff and on the finer mesh, in our DFT code, 4 runs (433 atoms): 104 to 130 s each on 16 vCPUs (AMD EPYC).", "relaxations in r²SCAN and then in HSE06, in our DFT code, 2 runs (129 atoms): 173 to 209 s each on 16 vCPUs (AMD EPYC).", "elastic bands in r²SCAN and then in HSE06, with their ends' relaxations, in our DFT code, 2 runs (129 atoms): 1,313 to 1,454 s each on 16 vCPUs (AMD EPYC).", "HSE06 single point, in our DFT code (129 atoms): 68 s on 16 vCPUs (AMD EPYC)."]}